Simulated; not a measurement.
{"formula": "Ba6IrIn2", "space_group": "P2_1/c", "property": "magnetic ground state among collinear orders", "method": {"name": "r²SCAN", "program": "dft", "known_error": "On metals with no moment on V to Ni or in an f shell in our tests, it told rightly whether a magnet has a net moment or is an antiferromagnet in 4 of 7, gave moments to 7 of 18 that have no magnetic order, and made weak magnets' moments several times too large. Its competing phases and elements may have used any of our builds. Put on one zero, their energies agreed within 0.13 meV per atom in nine of ten, but about one magnetic run in fifty ended in another state."}, "notes": ["The moments are spins alone, and a site's is that within a sphere whose radius is about 0.4 of its atom's shortest bond.", "A label such as Ba1 counts that element's sites, in the structure's order.", "The values with spin–orbit coupling rest on a further run, with no atom moved and the spins started along c. All the others leave it out.", "r²SCAN can give a metal moments that are too large, or that the real one lacks, and can choose the wrong order."], "caution": "Some of these results are doubtful; see the notes after them.", "structure": {"cell": {"a": 8.115, "b": 8.893, "c": 14.215, "beta": 124.69}, "sites": [["Ba", "4e", 0.1497, 0.0244, 0.2468], ["Ba", "4e", 0.225, 0.7023, 0.0517], ["Ba", "4e", 0.3564, 0.1757, 0.0494], ["Ir", "2a", 0, 0, 0], ["In", "4e", 0.2765, 0.0882, 0.7483]], "relaxed_in": "r²SCAN", "starting_structure": "a calculated one from the Alexandria database"}, "values": {"magnetic_order": "ferromagnetic", "kind_of_order_is_decided_in_this_method": true, "net_moment_μB_per_formula_unit": 2.97, "magnetisation_T": 0.082, "site_moments_μB": {"Ba1": 0.05, "Ba2": 0.05, "Ba3": 0.05, "Ir": 0.08, "In": 0.42}, "spin_polarisation_at_fermi_level_percent": -82, "with_spin_orbit": {"sizes_of_spin_moments_μB": {"In": 0.42}, "net_spin_moment_μB_per_formula_unit": 2.94}, "without_it_on_the_same_k_points": {"sizes_of_spin_moments_μB": {"In": 0.42}, "net_spin_moment_μB_per_formula_unit": 2.97}, "list_of_orders": [{"order": "parallel spins", "energy_meV_per_magnetic_atom": 0}, {"order": "spins opposed in all of the In–In pairs at 5.72 Å, all at 6.03 Å and none at 6.11 Å (0.3 μB on In)", "energy_meV_per_magnetic_atom": 32}, {"order": "spins opposed in half of the In–In pairs at 5.72 Å, none at 6.03 Å and all at 6.11 Å (0.2 μB on only half of the In)", "energy_meV_per_magnetic_atom": 36}, {"order": "spins opposed in all of the In–In pairs at 5.72 Å, none at 6.03 Å and all at 6.11 Å (0.3 μB on In)", "energy_meV_per_magnetic_atom": 37}]}, "ground_state": {"method": "r²SCAN", "program": "dft", "energy_above_hull_meV_per_atom": 20}, "notes_on_the_results": {"notes": ["By their coarse meshes of k-points, the list's energies can be several meV off.", "The polarisation is averaged over about 0.1 eV, and is negative since it favours the minority spin.", "This is the lowest state found from 18 collinear starts. The list's distances and energies, per In, are from rougher runs with fewer k-points, on the structure relaxed from parallel spins. With the two compared states relaxed and with the full k-points, the best other state lies 27 meV per In higher. Most of the moment lies outside the spheres of the atoms that count as magnetic, so these energies aren't couplings between those atoms' spins. The list leaves out further states, from +39 up."]}}